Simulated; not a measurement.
{"formula": "Fe2Co4GaSi", "space_group": "R-3m", "property": "Bader charges", "method": {"name": "r²SCAN, with Bader's analysis of the density", "program": "our DFT code", "known_error": "In our tests on over 100 crystals, our DFT code's and VASP's mean charges of an element differed by 0.01 e in the median, and by about 0.3 e at most, in perchlorates, where our DFT code's match a calculation with all the electrons."}, "notes": ["A Bader charge is not an oxidation state: in a salt it's usually smaller, and in an alloy it also counts how the atoms share the space.", "Our own script averages the atoms' charges, and gives any maximum of the density on a bond between two like atoms of a non-metal or metalloid to those atoms.", "Electrons between the atoms, as in an electride, count as an atom's unless the density has a maximum there.", "The remaining notes are on the crystal's structure and ground state.", "r²SCAN can give a metal moments that are too large, or that the real one lacks, and can choose the wrong order."], "structure": {"cell": {"a": 3.982, "c": 19.518}, "sites": [["Fe", "6c", 0, 0, 0.2505], ["Co", "6c", 0, 0, 0.1276], ["Co", "6c", 0, 0, 0.3779], ["Ga", "3a", 0, 0, 0], ["Si", "3b", 0, 0, 0.5]], "relaxed_in": "r²SCAN", "starting_structure": "a calculated one from the Materials Project"}, "values": {"mean_charges_e": {"Fe": 0.41, "Co": -0.29, "Ga": 0.21, "Si": 0.13}, "mean_basin_volumes_Å3": {"Fe": 10.2, "Co": 11.4, "Ga": 11.6, "Si": 11.7}}, "ground_state": {"method": "r²SCAN", "program": "our DFT code", "energy_above_hull_meV_per_atom": 0, "magnetic_order": "ferromagnetic"}, "run_times": {"this_property": ["Our DFT code, r²SCAN single point with Bader charges (8 atoms, 1,323 k-points, spin-polarised): 25 s on 16 vCPUs (AMD EPYC)."]}}